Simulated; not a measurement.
{"formula": "Ti2VCoIr2Al2", "space_group": "P-4m2", "property": "magnetic moments under pressure", "method": {"name": "r²SCAN, from cells of slightly less and more volume with the shape and atoms relaxed, at 0 K", "program": "dft", "known_error": "In our tests of r²SCAN on three strongly magnetic metals, the net moment's fall with pressure was within 12% of the measured one in two of them, but three times too small in YFe₂, and in 29 crystals whose d ln m/d ln V was 1 or more, another meta-GGA found no magnetic order in half, and typically differed by a factor of two in the rest."}, "notes": ["The values leave out spin–orbit coupling.", "The remaining notes are on the crystal's structure and ground state.", "r²SCAN can give a metal moments that are too large, or that the real one lacks, and can choose the wrong order."], "structure": {"cell": {"a": 4.292, "c": 6.086}, "sites": [["Ti", "2g", 0, 0.5, 0.2542], ["V", "1a", 0, 0, 0], ["Co", "1c", 0.5, 0.5, 0.5], ["Ir", "1b", 0.5, 0.5, 0], ["Ir", "1d", 0, 0, 0.5], ["Al", "2g", 0, 0.5, 0.7407]], "relaxed_in": "r²SCAN", "starting_structure": "a calculated one from the Open Quantum Materials Database"}, "values": {"log_moment_slope_with_log_volume": 0.64, "hydrostatic_bulk_modulus_GPa": 200}, "ground_state": {"method": "r²SCAN", "program": "dft", "energy_above_hull_meV_per_atom": 0, "magnetic_order": "ferromagnetic"}, "notes_on_the_results": {"notes": ["With 2% less and more volume (steps of 0.02 in ln V), and the shape and atoms relaxed, in the same magnetic order, the pressure changes by +4.17 and −3.82 GPa, which is a bulk modulus of 200 GPa. Each 1% of volume changes a by 0.33% and c by 0.34%.", "The integral of the spin density's size, which is 0.62 μB per atom, changes by −1.26% when squeezed and by +1.30% when stretched, so d ln m/d ln V is 0.64. The net moment doesn't change."]}, "run_times": {"this_property": ["r²SCAN relaxation in a fixed cell, 5 runs (8 atoms, 768 k-points, spin-polarised): from 9 s (1 step) to 23 s (2 steps) on 16 vCPUs (AMD EPYC), summing to 90 s."]}}